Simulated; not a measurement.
{"step": "Si–O + NH₃ → Si–NH₂ + H–O", "site": "one of the stack's own Si–O bonds", "place": "0.6 Å into the Si₀.₇₅Ge₀.₂₅ from interface 1, strained Si₀.₇₅Ge₀.₂₅(001) under SiO₂", "stack": "SiO₂ on strained Si₀.₇₅Ge₀.₂₅(001)", "series": ["the reactions of one bond (at Si104–O144, one of the stack's own Si–O bonds) in a stack of SiO₂ on strained Si₀.₇₅Ge₀.₂₅(001), by the reagent", "the step X–Y + NH₃ → X–NH₂ + H–Y (X and Y are the bond's own atoms), at the bonds of one interface in a stack of SiO₂ on strained Si₀.₇₅Ge₀.₂₅(001), at interface 1, strained Si₀.₇₅Ge₀.₂₅(001) under SiO₂"], "model": "The clean cell has 208 atoms and is 10.9 × 10.9 Å in the plane. It repeats 18 Å of Si₀.₇₅Ge₀.₂₅ and 12 Å of amorphous SiO₂, with no vacuum. In the plane the Si₀.₇₅Ge₀.₂₅ has r²SCAN's lattice constant of Si (a = 5.444 Å). The alloy is ordered, but its atoms that bond to the film's anions are all Si, and so are those that bear H. Its band edges are those of a 16-atom cell of another order, which in r²SCAN lay within 0.06 eV (about 10% of the gap) of the mean of six random 64-atom ones. The film is one small, fully bonded network of about 2.2 g/cm³, which stands in for the glass. The channel's atoms with one, two and three bonds to O number 2, 5 and 2 at interface 1, and 2, 5 and 0 at interface 2. The cell has the bonds of a model of SiO₂ on Si(001). That is one of 48 networks that were annealed by switching bonds under a model of springs, with six H atoms on chosen sorts of site. The learned potential PET-MAD relaxed the lowest, and r²SCAN chose among eight for a low energy, a clean gap, a small field in the channel and a usual density. The cell was aged until 47 anneals and pushes with PET-MAD proposed nothing that r²SCAN put 0.01 eV lower. r²SCAN then relaxed its atoms and its period. A real interface has many local structures, and this is only one. The disorder of so small a cell leaves a built-in field of about 0.5 V/nm in the film, in HSE06, which shifts its levels with depth. The alloy's order has two planes of pure Si and two of half Ge in turn, which a trend with depth will follow. The three planes beside interface 2 have no Ge.", "method": "Plane-wave PAW DFT in our DFT code, with waves that fade out about a cutoff of 510 eV and end at 561, the one k-point (¼, ¼, ¼) and 0.01 eV of Gaussian smearing. A model of springs sketched routes for this step, with its possible partners and the sides from which they meet. PET-MAD and another learned potential followed those, and proposed 5 routes. The meta-GGA r²SCAN took a single point at each one's top, and relaxed the ends of each, with all atoms free in a fixed lattice. It ran a climbing-image nudged elastic band of five inner images on 3 of them, and the one with about the lowest top is given, with a preference for the named bonds and for low ends. The screened hybrid HSE06 then relaxed that route's ends and band again. The values in the double range-separated hybrid HISS are single points on HSE06's structures. The values in r²SCAN+rVV10 and the GGA RPBE are single points on r²SCAN's structures. The periodic images of each stage's fitted dipole are removed by this study's own model of layered dielectrics. Every functional's start, top and end were solved with a search for lower electronic states. This is one step at one site of one model, and another mechanism can be lower. The energies have no vibrations, tunnelling or temperature.", "known_errors": "Against 10 measured activation energies of H₂'s reaction with dangling bonds and of the H's loss, with zero-point terms, HSE06 was 0.35 eV off on average (16% of their size). That missed our marks, but beat predicting no change between like cases. The others' mean misses were: HISS 0.36 eV (17%), r²SCAN 0.39 eV (18%). At the Si and Ge of a channel, its barriers counted from H₂ in the gas were on average 0.33 eV too low (21%), and its energies to free an H atom 0.48 eV too high (18%). Some of the measured barriers count from H₂ dissolved in the oxide, which could move that first error by 0.1 eV (6%) either way. Those are all in Si, SiGe, SiC or SiO₂, and no other material's, passivant's or step's energy was checked. In 162 cases drawn at random, a wider search from another seed found a top over 0.1 eV lower in r²SCAN for 11, by up to 1.05 eV (65% of its barrier). In 124 cases, VASP's r²SCAN barrier on the same structures differed by 0.01 eV on average (0.9%).", "notes": ["In HSE06 and r²SCAN the step between the relaxed ends differs from its name, as Si125–N209 also breaks."], "conventions": "The reaction energy is the end's less the start's. Each is this route's own local minimum, with the reactants or the products side by side, and their lowest form can lie well under it. Atoms keep their numbers in the clean stack, but for added ones and the site's own H, which follow those, and z runs across the layers. Each near atom is given in one periodic image, so a bond may cross the cell's edge. An IAO charge is an atom's charge in our DFT code's intrinsic atomic orbitals.", "bonds_in_HSE06": {"broken": ["Si104–O144", "Si125–N209", "N209–H212"], "formed": ["Si104–N209", "O144–H212"]}, "barrier_eV": {"HSE06": 1.76, "HISS": 1.84, "r²SCAN": 1.85, "r²SCAN+rVV10": 1.85, "RPBE": 1.79}, "reverse_barrier_eV": {"HSE06": 0.24, "HISS": 0.31, "r²SCAN": 0.24, "r²SCAN+rVV10": 0.25, "RPBE": 0.18}, "reaction_energy_eV": {"HSE06": 1.52, "HISS": 1.53, "r²SCAN": 1.6, "r²SCAN+rVV10": 1.6, "RPBE": 1.61}, "eV over the neutral site alone and NH₃ in the gas": {"start": {"HSE06": 0.57, "HISS": 0.53, "r²SCAN": 0.3, "r²SCAN+rVV10": 0.03, "RPBE": 1.14}, "top": {"HSE06": 2.33, "HISS": 2.37, "r²SCAN": 2.15, "r²SCAN+rVV10": 1.88, "RPBE": 2.93}, "end": {"HSE06": 2.09, "HISS": 2.06, "r²SCAN": 1.91, "r²SCAN+rVV10": 1.63, "RPBE": 2.75}}, "agreement_of_the_functionals": {"spread_of_the_barrier": "0.09 eV, or 5% of HSE06's barrier", "all_give_the_reaction_energy_one_sign": true}, "paths": {"HSE06": {"distance_along_it_angstrom": [0.0, 1.47, 3.36, 4.85, 6.11, 7.53, 8.67], "uncorrected_energy_eV": [0.0, 0.21, 0.41, 0.78, 0.79, 1.77, 1.52], "lengths_angstrom": {"Si104–O144": [1.66, 1.66, 1.67, 1.68, 1.73, 2.26, 2.32], "Si104–N209": [3.87, 3.8, 3.22, 2.5, 1.97, 1.84, 1.74], "Si125–N209": [2.05, 2.11, 2.77, 3.32, 3.77, 3.82, 3.69], "O144–H212": [4.19, 3.3, 2.54, 2.23, 2.22, 1.2, 0.97], "N209–H212": [1.02, 1.01, 1.01, 1.01, 1.02, 1.23, 2.07]}}, "r²SCAN": {"distance_along_it_angstrom": [0.0, 1.43, 2.64, 4.22, 5.61, 7.0, 8.18], "uncorrected_energy_eV": [0.0, 0.23, 0.36, 0.7, 0.84, 1.85, 1.6], "lengths_angstrom": {"Si104–O144": [1.66, 1.67, 1.67, 1.68, 1.73, 2.24, 2.32], "Si104–N209": [3.86, 3.66, 3.32, 2.65, 2.0, 1.84, 1.75], "Si125–N209": [2.08, 2.25, 2.68, 3.25, 3.71, 3.78, 3.68], "O144–H212": [4.19, 3.28, 2.64, 2.26, 2.21, 1.19, 0.97], "N209–H212": [1.02, 1.01, 1.01, 1.01, 1.02, 1.25, 2.12]}}}, "hydrogen's_vibrations_in_r²SCAN": {"moving_atoms_with_all_others_held": ["H212"], "harmonic_modes_per_cm": {"start": [985, 1270, 3354], "top": ["803i", 1331, 1686], "end": [504, 965, 3563]}, "zero_point_energy_to_add_eV": {"barrier": {"H": -0.161, "D": -0.114}, "reverse_barrier": {"H": -0.125, "D": -0.088}, "reaction_energy": {"H": -0.036, "D": -0.025}}}, "rates": {"about": "Estimates as (kT/h) exp(−barrier/kT), with any zero-point term above, and with no entropy or tunnelling. They are for atoms that already lie as at that end, so the supply of a reactant isn't in them. A barrier under 0.15 eV has none, nor has a path with no top between its ends, or an end that is held or that lies over a dip. The isotope ratio is from the harmonic partition functions of the modes above. An error of 0.1 eV is a factor of 18 at 125 °C, and of 6 at 400 °C.", "forward at 125 °C": {"log10_per_second": {"HSE06": -7.3, "HISS": -8.3, "r²SCAN": -8.5, "r²SCAN+rVV10": -8.5, "RPBE": -7.7}, "spread_in_decades": 1.2, "rate_over_that_with_D_for_every_moving_H": 4.1}, "forward at 400 °C": {"log10_per_second": {"HSE06": 1.2, "HISS": 0.6, "r²SCAN": 0.5, "r²SCAN+rVV10": 0.5, "RPBE": 1.0}, "spread_in_decades": 0.7, "rate_over_that_with_D_for_every_moving_H": 2.4}, "reverse at 125 °C": {"log10_per_second": {"HISS": 10.6}, "rate_over_that_with_D_for_every_moving_H": 3.4}, "reverse at 400 °C": {"log10_per_second": {"HISS": 11.8}, "rate_over_that_with_D_for_every_moving_H": 2.3}}, "electrons_in_HSE06": {"gap of Si₀.₇₅Ge₀.₂₅, eV": 0.91, "start": {"iao_charges": {"N209": -0.7, "H210": 0.29, "H211": 0.32, "H212": 0.33, "Si104": 1.0, "O144": -0.89}}, "top": {"iao_charges": {"N209": -0.8, "H210": 0.29, "H211": 0.31, "H212": 0.36, "Si104": 0.92, "O144": -0.92}}, "end": {"iao_charges": {"N209": -0.92, "H210": 0.28, "H211": 0.3, "H212": 0.41, "Si104": 0.95, "O144": -0.81}}}, "ends_in_HSE06": {"start": [{"atom": "N209", "bonds_angstrom": {"H210": 1.01, "H211": 1.015, "H212": 1.018, "Si125": 2.052}, "bond_angles_degrees": [103.9, 106.9, 107.1, 109.1, 109.7, 119.1]}, {"atom": "H210", "bonds_angstrom": {"N209": 1.01}}, {"atom": "H211", "bonds_angstrom": {"N209": 1.015}}, {"atom": "H212", "bonds_angstrom": {"N209": 1.018}}, {"atom": "Si104", "bonds_angstrom": {"O196": 1.648, "O144": 1.659, "Si96": 2.308, "Si89": 2.327}, "bond_angles_degrees": [105.1, 106.1, 107.4, 109.6, 109.9, 118.7]}, {"atom": "O144", "bonds_angstrom": {"Si101": 1.653, "Si104": 1.659}, "bond_angles_degrees": [141.5]}], "end": [{"atom": "N209", "bonds_angstrom": {"H210": 1.005, "H211": 1.007, "Si104": 1.743}, "bond_angles_degrees": [109.0, 120.9, 121.6]}, {"atom": "H210", "bonds_angstrom": {"N209": 1.005}}, {"atom": "H211", "bonds_angstrom": {"N209": 1.007}}, {"atom": "H212", "bonds_angstrom": {"O144": 0.966}}, {"atom": "Si104", "bonds_angstrom": {"O196": 1.666, "N209": 1.743, "Si96": 2.32, "Si89": 2.373}, "bond_angles_degrees": [94.5, 98.6, 103.7, 103.8, 111.8, 139.6]}, {"atom": "O144", "bonds_angstrom": {"H212": 0.966, "Si101": 1.659}, "bond_angles_degrees": [113.6]}]}, "near_atoms_in_HSE06_angstrom": {"start": {"H212": [0.02, -2.53, 2.5], "O144": [-0.24, 0.09, -0.76], "N209": [-0.7, -2.7, 1.81], "H211": [-0.66, -1.94, 1.14], "H210": [-1.56, -2.59, 2.32], "Si104": [0.8, -1.05, -1.36], "Si101": [-1.29, 1.27, -1.24], "O173": [0.79, 1.34, 2.36], "O171": [-1.73, 2.18, 0.04], "O197": [2.6, 1.31, 0.36], "O174": [-2.75, -0.91, 0.95], "O196": [1.41, -1.84, -0.05], "Si138": [2.37, 1.39, 1.95], "Si122": [0.01, 0.41, 3.43], "Si89": [2.28, -0.05, -2.85], "O169": [-1.49, 0.07, 3.01], "O179": [0.83, -0.99, 3.52], "Si96": [-0.37, -2.59, -2.62], "Si135": [-2.94, -0.37, 2.47], "Si94": [-0.23, 2.73, -2.74], "Si105": [-3.31, -2.25, 0.11], "O204": [2.44, -2.56, 2.22], "Si131": [2.08, -3.11, 0.73], "Si134": [2.4, -1.29, 3.22], "O191": [1.07, -4.38, 0.8], "Si125": [-0.54, -4.63, 1.13], "O201": [-0.59, -4.92, 2.79], "O206": [-3.54, -1.62, 3.33], "O200": [-3.86, -3.25, 1.31], "Si117": [-3.96, -3.15, 2.92], "Si137": [-1.51, -4.84, 4.09], "O198": [-2.92, -4.15, 3.64]}, "top, those over 0.1 Å from the start": {"H212": [0.0, 0.0, 0.0], "O144": [-0.11, 0.54, -1.07], "N209": [0.21, -1.14, 0.41], "H211": [-0.75, -1.47, 0.5], "H210": [0.69, -1.39, 1.26], "Si104": [1.0, -1.41, -1.22], "Si101": [-1.39, 1.45, -1.41], "O173": [0.73, 1.25, 2.4], "O171": [-1.88, 2.13, 0.0], "O197": [2.57, 1.39, 0.44], "O174": [-2.67, -1.04, 1.09], "O196": [2.1, -2.51, -0.61], "Si122": [0.01, 0.28, 3.48], "Si89": [2.22, -0.11, -2.74], "O169": [-1.54, 0.01, 3.18], "O179": [0.79, -1.14, 3.41], "Si135": [-2.96, -0.45, 2.58], "Si94": [-0.29, 2.86, -2.84], "Si105": [-3.32, -2.31, 0.23], "O204": [2.45, -2.59, 2.07], "Si131": [2.26, -3.45, 0.7], "Si134": [2.38, -1.4, 3.15], "O191": [1.02, -4.49, 0.86], "Si125": [-0.57, -4.83, 1.02], "O201": [-0.84, -4.47, 2.6], "O206": [-3.68, -1.64, 3.41], "O200": [-3.92, -3.3, 1.39], "Si117": [-4.06, -3.17, 3.01], "Si137": [-1.58, -4.7, 4.03], "O198": [-3.07, -4.15, 3.81]}, "end, those over 0.1 Å from the start": {"H212": [0.13, 0.73, -0.09], "O144": [-0.16, 0.58, -1.0], "N209": [0.25, -1.27, 0.46], "H211": [-0.7, -0.95, 0.56], "H210": [0.45, -1.91, 1.2], "Si104": [1.0, -1.43, -1.1], "Si101": [-1.47, 1.5, -1.44], "O173": [0.71, 1.24, 2.37], "O171": [-1.9, 2.15, -0.02], "O197": [2.52, 1.41, 0.41], "O174": [-2.67, -1.0, 1.08], "O196": [2.12, -2.56, -0.59], "Si138": [2.3, 1.33, 2.0], "Si122": [0.01, 0.26, 3.47], "Si89": [2.2, -0.13, -2.68], "O169": [-1.55, 0.0, 3.19], "O179": [0.79, -1.15, 3.45], "Si135": [-2.97, -0.44, 2.59], "Si94": [-0.28, 2.86, -2.86], "Si105": [-3.27, -2.3, 0.23], "O204": [2.45, -2.65, 2.09], "Si131": [2.28, -3.5, 0.72], "Si134": [2.36, -1.42, 3.12], "O191": [1.04, -4.55, 0.87], "Si125": [-0.56, -4.83, 1.02], "O201": [-0.84, -4.46, 2.6], "O206": [-3.69, -1.64, 3.4], "Si117": [-4.05, -3.18, 2.99], "Si137": [-1.56, -4.7, 4.03], "O198": [-3.06, -4.15, 3.82]}}, "other_routes_in_r²SCAN": ["Its top lies 0.00 eV over the given one's, and in it Si104–N209 doesn't change as named.", "Its top lies 0.18 eV over the given one's, and in it Si104–N209 doesn't change as named.", "Its end relaxed to quite another structure."], "run_times": ["r²SCAN relaxation in our DFT code (208 atoms): 37 s on 16 vCPUs (AMD EPYC).", "r²SCAN single point with a search for lower states in our DFT code, 4 runs (208 to 212 atoms): 97 to 246 s each on 16 vCPUs (AMD EPYC, Intel Xeon).", "sketches of the reaction's routes from a model of springs: 3 s on 2 vCPUs (AMD EPYC).", "searches for saddles and their ends with a learned potential, and not DFT (212 atoms): 107 s on one shared H100.", "r²SCAN single point in our DFT code, 5 runs (212 atoms): 39 to 53 s each on 16 vCPUs (AMD EPYC, AMD EPYC 9755, Intel Xeon, Intel Xeon 6975P-C).", "r²SCAN relaxation of a reaction's end in our DFT code, 10 runs (212 atoms): 77 to 286 s each on 16 vCPUs (AMD EPYC, AMD EPYC 9755, Intel Xeon, Intel Xeon 6975P-C).", "search of the reaction's routes with the learned potential PET-MAD (212 atoms): 726 s on 16 vCPUs (Intel Xeon).", "r²SCAN elastic band in our DFT code, 3 runs (212 atoms): 661 to 1,742 s each on 16 vCPUs (AMD EPYC, Intel Xeon).", "HSE06 relaxation in our DFT code (208 atoms): 221 s on 16 vCPUs (AMD EPYC).", "HSE06 single point with a search for lower states in our DFT code (208 atoms): 34 s on one H100.", "HSE06 relaxation of a reaction's end in our DFT code, 2 runs (212 atoms): 213 to 350 s each on 16 vCPUs (AMD EPYC, Intel Xeon 6975P-C).", "HSE06 elastic band in our DFT code (212 atoms): 1,744 s on 32 vCPUs (AMD EPYC).", "HSE06 single point with a search for lower states in our DFT code, 3 runs (212 atoms): 390 to 797 s each on 32 vCPUs (AMD EPYC, Intel Xeon).", "HISS single point with a search for lower states in our DFT code, 3 runs (212 atoms): 536 to 609 s each on 32 vCPUs (AMD EPYC).", "HISS single point with a search for lower states in our DFT code (208 atoms): 58 s on one H200.", "RPBE single point with a search for lower states in our DFT code, 4 runs (208 to 212 atoms): 51 to 122 s each on 16 vCPUs (AMD EPYC, Intel Xeon).", "r²SCAN+rVV10 single point with a search for lower states in our DFT code, 4 runs (208 to 212 atoms): 75 to 216 s each on 16 vCPUs (AMD EPYC, Intel Xeon).", "r²SCAN displacements of hydrogen in our DFT code, 3 runs (212 atoms): 107 to 179 s each on 16 vCPUs (AMD EPYC)."]}